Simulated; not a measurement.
{"formula": "Y3Fe5O12", "space_group": "Ia-3d", "property": "formation and cohesive energy", "units": {"formation energy": "eV per atom", "cohesive energy": "eV per atom"}, "notes": ["The measured volume is a single paper's, mostly at room temperature, and other papers' can differ from it by 1 or 2%.", "These energies are for 0 K, without zero-point motion, and without spin–orbit coupling unless their method names it.", "The starting structure is a measured one from the Crystallography Open Database, with 80 atoms in the primitive cell.", "The ground states with a U are in r²SCAN+U (U = 2.5 eV on Fe) and PBE+U (U = 3.5 eV on Fe).", "Each ground state has the lowest of a few collinear magnetic orders, which needn't be the real crystal's.", "A method without structure_from relaxed the crystal itself. Its time sums all of its runs on this crystal, with any search of magnetic orders. A method with structure_from starts from that ground state, whose runs its time leaves out, and so does one with relaxed_again_from, which then relaxes the crystal by its own method. Runs on elements and free atoms, which many crystals share, are mostly left out too. Machines differ, so like runs' times can differ severalfold. K-points are counted before symmetry."], "calculated": {"the local density approximation": [{"method": "LDA", "program": "our DFT code", "notes": ["Its PAW files were made for PBE, and in tests two programs' LDA formation energies typically differed by 0.01 eV per atom, and by 0.02 in oxides."], "values": {"formation energy": -2.392}, "volume_above_measured_percent": -6.8, "magnetic_order": "ferrimagnetic", "vCPU_hours": 104, "longest_run": "Our DFT code, LDA single point (160 atoms, 16 k-points, spin-polarised, light settings): 39 min on 16 vCPUs (AMD EPYC)"}], "GGAs": [{"method": "BLYP", "program": "our DFT code", "values": {"formation energy": -2.32}, "volume_above_measured_percent": 4.2, "magnetic_order": "ferrimagnetic", "vCPU_hours": 281, "longest_run": "Our DFT code, BLYP relaxation (80 atoms, 4×4×4 k-mesh, spin-polarised, 6 steps): 1.7 h on 32 vCPUs (AMD EPYC)"}, {"method": "PBE", "program": "VASP 6.6.1", "values": {"formation energy": -2.172}, "volume_above_measured_percent": 1.0, "magnetic_order": "ferrimagnetic, undecided"}, {"method": "PBE", "program": "our DFT code", "values": {"formation energy": -2.171}, "volume_above_measured_percent": 1.0, "magnetic_order": "ferrimagnetic", "vCPU_hours": 80, "longest_run": "Our DFT code, PBE single point (80 atoms, 3×3×3 k-mesh, spin-polarised, light settings): 19 min on 32 vCPUs (Intel Xeon)"}, {"method": "PBEsol", "program": "our DFT code", "notes": ["Its formation energy is from hcp Y (space group P6_3/mmc), hcp Fe (space group P6_3/mmc, antiferromagnetic in PBEsol, unlike the real metal; PBEsol puts this form 37 meV per atom lower than bcc Fe) and O₂ molecules."], "values": {"formation energy": -2.211}, "volume_above_measured_percent": -3.2, "magnetic_order": "ferrimagnetic", "vCPU_hours": 286, "longest_run": "Our DFT code, PBEsol single point (160 atoms, 16 k-points, spin-polarised, light settings): 2.6 h on 32 vCPUs (Intel Xeon)"}, {"method": "PBEsol", "program": "VASP 6.6.1", "notes": ["Its formation energy is from hcp Y (space group P6_3/mmc), hcp Fe (space group P6_3/mmc, antiferromagnetic in PBEsol, unlike the real metal; PBEsol puts this form 36 meV per atom lower than bcc Fe) and O₂ molecules."], "values": {"formation energy": -2.217}, "volume_above_measured_percent": -3.1, "magnetic_order": "ferrimagnetic, undecided"}, {"method": "revPBE", "program": "our DFT code", "values": {"formation energy": -2.046}, "volume_above_measured_percent": 3.3, "magnetic_order": "ferrimagnetic", "vCPU_hours": 178, "longest_run": "Our DFT code, revPBE relaxation (160 atoms, 16 k-points, spin-polarised, 11 steps): 7.5 h on 16 vCPUs (Intel Xeon)"}, {"method": "RPBE", "program": "our DFT code", "values": {"formation energy": -2.042}, "volume_above_measured_percent": 4.2, "magnetic_order": "ferrimagnetic", "vCPU_hours": 232, "longest_run": "Our DFT code, RPBE relaxation (160 atoms, 16 k-points, spin-polarised, 11 steps): 10 h on 16 vCPUs (Intel Xeon)"}], "GGAs with dispersion forces": [{"method": "BEEF-vdW", "program": "VASP 6.6.1", "values": {"formation energy": -2.237}, "volume_above_measured_percent": 2.6, "magnetic_order": "ferrimagnetic, undecided"}, {"method": "PBE+D3", "program": "our DFT code", "values": {"formation energy": -2.215}, "volume_above_measured_percent": -0.8, "magnetic_order": "ferrimagnetic", "vCPU_hours": 222, "longest_run": "Our DFT code, PBE+D3 relaxation (80 atoms, 3×3×3 k-mesh, spin-polarised, 8 steps): 91 min on 32 vCPUs (Intel Xeon)"}, {"method": "rev-vdW-DF2", "program": "VASP 6.6.1", "values": {"formation energy": -2.339}, "volume_above_measured_percent": -1.1, "magnetic_order": "ferrimagnetic, undecided"}, {"method": "revPBE+D3", "program": "our DFT code", "values": {"formation energy": -2.135}, "volume_above_measured_percent": -0.2, "magnetic_order": "ferrimagnetic", "vCPU_hours": 129, "longest_run": "Our DFT code, revPBE+D3 relaxation (160 atoms, 16 k-points, spin-polarised, 9 steps): 3.8 h on 16 vCPUs (Intel Xeon)"}, {"method": "rVV10", "program": "VASP 6.6.1", "values": {"formation energy": -2.362}, "volume_above_measured_percent": 1.5, "magnetic_order": "ferrimagnetic, undecided"}, {"method": "vdW-DF2", "program": "VASP 6.6.1", "values": {"formation energy": -2.514}, "volume_above_measured_percent": 6.1, "magnetic_order": "ferrimagnetic, undecided"}], "meta-GGAs": [{"method": "LAK", "program": "VASP 6.6.1", "values": {"formation energy": -2.648}, "volume_above_measured_percent": 2.6, "magnetic_order": "ferrimagnetic, undecided", "notes_on_the_results": {"notes": ["Its formation energy is from hcp Y (space group P6_3/mmc, ferromagnetic in LAK, unlike the real metal), ferromagnetic bcc Fe (space group Im-3m) and O₂ molecules."]}}, {"method": "r²SCAN", "program": "our DFT code", "values": {"formation energy": -2.546, "cohesive energy": 6.04}, "volume_above_measured_percent": -0.5, "magnetic_order": "ferrimagnetic", "vCPU_hours": 57, "longest_run": "Our DFT code, r²SCAN single point (80 atoms, 3×3×3 k-mesh, spin-polarised, light settings): 8.5 min on 16 vCPUs (Intel Xeon)", "notes_on_the_results": {"notes": ["Its formation energy is from hcp Y (space group P6_3/mmc, ferromagnetic in r²SCAN, unlike the real metal; the moments lower it by about 40 meV per atom), ferromagnetic bcc Fe (space group Im-3m) and O₂ molecules."]}}, {"method": "r²SCAN", "program": "VASP 6.6.1", "values": {"formation energy": -2.553, "cohesive energy": 6.02}, "volume_above_measured_percent": 0.9, "magnetic_order": "ferrimagnetic, undecided", "notes_on_the_results": {"notes": ["Its formation energy is from hcp Y (space group P6_3/mmc, ferromagnetic in r²SCAN, unlike the real metal; the moments lower it by about 40 meV per atom), ferromagnetic bcc Fe (space group Im-3m) and O₂ molecules."]}}, {"method": "r²SCAN+D3", "program": "our DFT code", "values": {"formation energy": -2.572}, "volume_above_measured_percent": -1.3, "magnetic_order": "ferrimagnetic", "vCPU_hours": 59, "longest_run": "Our DFT code, r²SCAN+D3 single point (160 atoms, 8 k-points, spin-polarised, light settings): 10 min on 16 vCPUs (Intel Xeon)", "notes_on_the_results": {"notes": ["Its formation energy is from hcp Y (space group P6_3/mmc, ferromagnetic in r²SCAN+D3, unlike the real metal; the moments lower it by about 40 meV per atom), ferromagnetic bcc Fe (space group Im-3m) and O₂ molecules."]}}, {"method": "r²SCAN+D4", "program": "our DFT code", "values": {"formation energy": -2.594}, "volume_above_measured_percent": -1.2, "magnetic_order": "ferrimagnetic", "vCPU_hours": 58, "longest_run": "Our DFT code, r²SCAN+D4 single point (80 atoms, 3×3×3 k-mesh, spin-polarised, light settings): 10 min on 16 vCPUs (Intel Xeon)", "notes_on_the_results": {"notes": ["Its formation energy is from hcp Y (space group P6_3/mmc, ferromagnetic in r²SCAN+D4, unlike the real metal; the moments lower it by about 40 meV per atom), ferromagnetic bcc Fe (space group Im-3m) and O₂ molecules."]}}, {"method": "r²SCAN+rVV10", "program": "our DFT code", "values": {"formation energy": -2.593, "cohesive energy": 6.19}, "volume_above_measured_percent": -1.4, "magnetic_order": "ferrimagnetic", "vCPU_hours": 58, "longest_run": "Our DFT code, r²SCAN+rVV10 single point (80 atoms, 3×3×3 k-mesh, spin-polarised, light settings): 9.7 min on 16 vCPUs (Intel Xeon)", "notes_on_the_results": {"notes": ["Its formation energy is from hcp Y (space group P6_3/mmc, ferromagnetic in r²SCAN+rVV10, unlike the real metal; the moments lower it by about 40 meV per atom), ferromagnetic bcc Fe (space group Im-3m) and O₂ molecules."]}}], "functionals with a Hubbard U": [{"method": "PBE+U", "program": "our DFT code", "is_fitted_to_such_measurements": true, "notes": ["The reference energies of O₂, F₂, Cl₂ and each metal with a U, and most values of U, were fitted to measured formation enthalpies, which may have included this crystal's."], "values": {"formation energy": -2.528}, "volume_above_measured_percent": 2.9, "magnetic_order": "ferrimagnetic", "vCPU_hours": 23, "longest_run": "Our DFT code, PBE+U relaxation (80 atoms, 3×3×3 k-mesh, spin-polarised, 5 steps): 5.3 min on 16 vCPUs (Intel Xeon)"}, {"method": "r²SCAN+U", "program": "our DFT code", "is_fitted_to_such_measurements": true, "notes": ["The reference energies of O₂, F₂, Cl₂ and each metal with a U, and most values of U, were fitted to measured formation enthalpies, which may have included this crystal's."], "values": {"formation energy": -2.583}, "volume_above_measured_percent": 0.5, "magnetic_order": "ferrimagnetic", "vCPU_hours": 15, "H100_GPU_hours": 0.095, "longest_run": "Our DFT code, r²SCAN+U single point (80 atoms, 2×2×2 k-mesh, spin-polarised, light settings): 5.2 min on 4 vCPUs (Intel Xeon Platinum 8488C)", "notes_on_the_results": {"notes": ["Its formation energy is from hcp Y (space group P6_3/mmc, ferromagnetic in r²SCAN, unlike the real metal; the moments lower it by about 40 meV per atom), Fe's fitted energy and O₂'s fitted energy."]}}], "hybrid functionals": [{"method": "B3LYP", "program": "our DFT code", "values": {"formation energy": -2.647}, "volume_above_measured_percent": 2.3, "magnetic_order": "ferrimagnetic, undecided", "vCPU_hours": 120, "longest_run": "Our DFT code, B3LYP relaxation (80 atoms, 2 k-points, spin-polarised, 5 steps): 30 min on 32 vCPUs (Intel Xeon)", "notes_on_the_results": {"notes": ["Its formation energy is from hcp Y (space group P6_3/mmc, antiferromagnetic in the lowest state that our search found in B3LYP, unlike the real metal), ferromagnetic bcc Fe (space group Im-3m) and O₂ molecules."]}}, {"method": "HSE06", "program": "our DFT code", "values": {"formation energy": -2.534}, "volume_above_measured_percent": -0.2, "magnetic_order": "ferrimagnetic, undecided", "vCPU_hours": 125, "longest_run": "Our DFT code, HSE06 relaxation (80 atoms, 2 k-points, spin-polarised, 5 steps): 40 min on 32 vCPUs (Intel Xeon)", "notes_on_the_results": {"notes": ["Its formation energy is from hcp Y (space group P6_3/mmc, ferromagnetic in the lowest state that our search found in HSE06, unlike the real metal; the moments lower it by about 50 meV per atom), ferromagnetic bcc Fe (space group Im-3m) and O₂ molecules."]}}, {"method": "HSE06+D3", "program": "our DFT code", "values": {"formation energy": -2.577}, "volume_above_measured_percent": -2.1, "magnetic_order": "ferrimagnetic, undecided", "vCPU_hours": 123, "longest_run": "Our DFT code, HSE06+D3 relaxation (80 atoms, 2 k-points, spin-polarised, 4 steps): 28 min on 32 vCPUs (Intel Xeon)", "notes_on_the_results": {"notes": ["Its formation energy is from hcp Y (space group P6_3/mmc, antiferromagnetic in the lowest state that our search found in HSE06+D3, unlike the real metal), ferromagnetic bcc Fe (space group Im-3m) and O₂ molecules."]}}, {"method": "HSEsol", "program": "our DFT code", "values": {"formation energy": -2.594}, "volume_above_measured_percent": -2.8, "magnetic_order": "ferrimagnetic, undecided", "vCPU_hours": 123, "longest_run": "Our DFT code, HSEsol relaxation (80 atoms, 2 k-points, spin-polarised, 5 steps): 35 min on 32 vCPUs (Intel Xeon)", "notes_on_the_results": {"notes": ["Its formation energy is from hcp Y (space group P6_3/mmc, ferromagnetic in the lowest state that our search found in HSEsol, unlike the real metal), ferromagnetic bcc Fe (space group Im-3m) and O₂ molecules."]}}, {"method": "PBE0", "program": "our DFT code", "values": {"formation energy": -2.547}, "volume_above_measured_percent": -0.2, "magnetic_order": "ferrimagnetic, undecided", "vCPU_hours": 126, "longest_run": "Our DFT code, PBE0 relaxation (80 atoms, 2 k-points, spin-polarised, 4 steps): 32 min on 32 vCPUs (Intel Xeon)", "notes_on_the_results": {"notes": ["Its formation energy is from hcp Y (space group P6_3/mmc, ferromagnetic in the lowest state that our search found in PBE0, unlike the real metal), ferromagnetic bcc Fe (space group Im-3m) and O₂ molecules."]}}, {"method": "r²SCAN0", "program": "our DFT code", "values": {"formation energy": -2.798}, "volume_above_measured_percent": -1.2, "magnetic_order": "ferrimagnetic, undecided", "vCPU_hours": 121, "longest_run": "Our DFT code, r²SCAN0 relaxation (80 atoms, 2 k-points, spin-polarised, 5 steps): 38 min on 32 vCPUs (Intel Xeon)", "notes_on_the_results": {"notes": ["Its formation energy is from hcp Y (space group P6_3/mmc, antiferromagnetic in the lowest state that our search found in r²SCAN0, unlike the real metal), ferromagnetic bcc Fe (space group Im-3m) and O₂ molecules."]}}, {"method": "r²SCANh", "program": "our DFT code", "values": {"formation energy": -2.647}, "volume_above_measured_percent": -0.7, "magnetic_order": "ferrimagnetic, undecided", "vCPU_hours": 109, "longest_run": "Our DFT code, r²SCANh relaxation (80 atoms, 2 k-points, spin-polarised, 4 steps): 29 min on 32 vCPUs (Intel Xeon)", "notes_on_the_results": {"notes": ["Its formation energy is from hcp Y (space group P6_3/mmc, ferromagnetic in the lowest state that our search found in r²SCANh, unlike the real metal; the moments lower it by about 75 meV per atom), ferromagnetic bcc Fe (space group Im-3m) and O₂ molecules."]}}]}, "without_a_value": [{"methods": ["AM05 in VASP"], "why": "Our set-up doesn't run it."}, {"methods": ["optB86b-vdW in VASP"]}, {"methods": ["optB88-vdW in VASP"], "why": "Our set-up doesn't run it."}, {"methods": ["vdW-DF-cx in VASP", "vdW-DF3-opt2 in VASP", "r²SCAN in ABINIT", "revTPSS in VASP"], "why": "It gave no result. It was stopped before it finished."}, {"methods": ["SCAN in VASP"], "why": "Our set-up doesn't run it."}, {"methods": ["r²SCAN-L in VASP"], "why": "Our set-up doesn't run it."}, {"methods": ["OFR2 in VASP"], "why": "Our set-up doesn't run it."}]}